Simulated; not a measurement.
{"formula": "Ba(BF4)2", "space_group": "C2/m", "property": "large polarons", "method": {"name": "r²SCAN, by Fröhlich's model and Feynman's solution of it, from the band masses, the Born charges and the vibrations at Γ", "program": "dft", "known_error": "In our tests on six simple semiconductors and halides, the electrons' coupling lay within 20% of the value that follows from measurements in five (listed by Devreese, arXiv:cond-mat/0004497) and was half of it in CuCl (whose measured phonon we took from memory), and holes, edges of d or f bands and compounds of Pb, Bi or Po weren't tested."}, "notes": ["Masses are in electron masses, at the polar phonons' energy from each band edge, and α is the Fröhlich coupling. The model leaves out short-range forces, which can trap a carrier whatever its α.", "Here k is in the reciprocal vectors of the cell that is given.", "The remaining notes are on the crystal's structure and ground state.", "The gap of a halide in r²SCAN is typically 25 to 35% too narrow, by our tests."], "caution": "Some of these results are doubtful; see the notes after them.", "structure": {"cell": {"a": 12.531, "b": 5.024, "c": 4.746, "beta": 111.95}, "sites": [["Ba", "2a", 0, 0, 0], ["B", "4i", 0.3481, 0, 0.2873], ["F", "4i", 0.2293, 0, 0.1421], ["F", "4i", 0.4004, 0, 0.0686], ["F", "8j", 0.1153, 0.2711, 0.5345]], "relaxed_in": "r²SCAN", "starting_structure": "a measured one from the Crystallography Open Database"}, "values": {"electron_frohlich_coupling": 7.3, "electron_polaron_binding_meV": null, "electron_polaron_mass_m_e": null, "hole_frohlich_coupling": 28.4, "hole_polaron_binding_meV": null, "hole_polaron_mass_m_e": null, "mean_longitudinal_polar_phonon_meV": 36}, "ground_state": {"method": "r²SCAN", "program": "dft", "energy_above_hull_meV_per_atom": 0, "magnetic_order": "none"}, "notes_on_the_results": {"notes": ["ε∞ is 2.01 and ε₀ is 6.61, and 1/ε∞ − 1/ε₀, as a mean over directions, is 0.344. The longitudinal polar modes that screen most lie between 14 and 147 meV. One mean stands for them only roughly.", "Electrons, at Γ: the conductivity mass is 0.94, and α uses ⟨√m⟩² = 0.98. Summed over the polar modes, α is 7.30, and with a mean phonon of 36 meV the length √(ħ/2mω) is 10.3 Å. The polaron is bound by 312 meV, and its mass is 26. The polaron's binding and mass count as no value, since so strongly coupled a carrier may well trap itself and hop, which a large polaron's model doesn't describe.", "Holes, at the zone-boundary point k = (0, 0, 0.5): the conductivity mass is 11, and α uses ⟨√m⟩² = 15. Summed over the polar modes, α is 28.36, and with a mean phonon of 37 meV the length √(ħ/2mω) is 2.6 Å. The polaron is bound by 3220 meV, and its mass is 310000. With the band's anisotropy, the coupling is taken to add to the polaron's mass as α = 34.74 would in a round band. By direction and band, the masses run from about 7.0 to 110 or more, so one mass stands for them only roughly. The polaron's binding and mass count as no value, since so strongly coupled a carrier may well trap itself and hop, which a large polaron's model doesn't describe. At Γ the valence bands are within 0.03 eV of this edge, which a parabola with that conductivity mass wouldn't be, so the holes' values are rough."]}, "run_times": {"this_property": ["r²SCAN DFPT Γ-point phonons, permittivity and Born charges with their ground state (11 atoms, 64 k-points, 64-point k-mesh for the density and further k-points of its own for the field's response): 14 s on 16 vCPUs (AMD EPYC).", "r²SCAN single point with band energies, 2 runs (11 atoms, 64 k-points, bands at 105 k-points): 13 s each on 4 vCPUs (AMD EPYC).", "Together these used 5.5 vCPU-minutes."]}}